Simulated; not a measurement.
{"formula": "EuI2", "space_group": "Pnma", "property": "a calculation that gave no result", "of": {"calculation": "magnetocrystalline anisotropy", "settings": {"functional": "r2SCAN", "self-consistent": true}}, "method": {"name": "magnetocrystalline anisotropy, for the crystal as relaxed in r²SCAN+rVV10", "program": "dft"}, "notes": ["The remaining notes are on the crystal's structure and ground state.", "r²SCAN can make the volume of a compound of divalent Eu 5% too small.", "r²SCAN puts europium's filled 4f states too high, so the real gap may be much wider than r²SCAN's.", "With spin–orbit coupling a gap in r²SCAN+rVV10 is usually too narrow, so it needn't be nearer the real one than the gap without.", "r²SCAN+rVV10 can choose the wrong magnetic order, or give one to a crystal that really has none."], "structure": {"cell": {"a": 12.216, "b": 4.788, "c": 8.337}, "sites": [["Eu", "4c", 0.1729, 0.25, 0.129], ["I", "4c", 0.3815, 0.25, 0.8815], ["I", "4c", 0.3938, 0.25, 0.3712]], "relaxed_in": "r²SCAN+rVV10", "starting_structure": "a measured one from the Crystallography Open Database"}, "ground_state": {"method": "r²SCAN+rVV10", "program": "dft", "energy_above_hull_meV_per_atom": 0, "magnetic_order": "ferromagnetic"}, "notes_on_the_results": {"notes": ["The anisotropy is not settled, since the spins' response to spin–orbit coupling comes out unstable. An unstable response may be the method's fault, or the calculated collinear order may be no minimum."]}, "run_times": {"this_calculation": ["r²SCAN single point with force-theorem magnetic anisotropy, stopped by an error, 3 runs (12 atoms, 30 k-points, spin-polarised): 54 s to 4.1 min each on 16 vCPUs, summing to 6.1 min."]}}